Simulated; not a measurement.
{"formula": "Rb2CuTaSe4", "space_group": "Fddd", "property": "point defect", "of": {"defect": "N on Se's site"}, "method": {"name": "r²SCAN+rVV10 supercell at one k-point, searched from several starting structures in PBEsol, corrected for its size, and set against HSE06's band edges", "program": "VASP 6.6.1, with our DFT code for the band edges and the permittivity, and pydefect 0.10.1 for the correction", "known_error": "Twenty-four acceptors' levels were 0.26 eV from measured ones on average, and mostly too deep, and localised holes were up to 0.8 eV too deep; formation energies were 0.5 eV off for Schottky and Frenkel pairs, nearly all in halides, and a like calculation of neutral oxygen vacancies was 0.8 eV off."}, "notes": ["Charges from +1 to −1 were calculated, in a supercell of 48 atoms whose images lie 11.0 Å apart. There, at one mean-value k-point, away from Γ, VASP relaxed ten defect structures with PBEsol, and then, with r²SCAN+rVV10, the best at each charge that the defect held. A relaxation stops, often at its first step in the second functional, once it is predicted to gain under 4 meV more in the first or 8 meV in the second, and that gain is counted. One that runs out of steps may have up to 50 meV left. The size correction (after Kumagai and Oba) uses a static permittivity of 6.3 to 7.5 by axis.", "N₂ is taken as no richer than at 1000 K and 1 bar, and all else is at 0 K.", "The remaining notes are on the crystal's structure and ground state.", "r²SCAN+rVV10 puts Cu's and Ag's filled d levels too high, so such a compound's gap is typically 0.6 to 1.1 eV too narrow, and can close."], "caution": "Some of these results are doubtful; see the notes after them.", "structure": {"origin_choice": 2, "cell": {"a": 5.737, "b": 13.816, "c": 24.436}, "sites": [["Rb", "16g", 0.125, 0.125, 0.4457], ["Cu", "8a", 0.125, 0.125, 0.125], ["Ta", "8b", 0.125, 0.125, 0.625], ["Se", "32h", 0.1198, 0.2747, 0.9314]], "relaxed_in": "r²SCAN+rVV10", "starting_structure": "a measured one from the Crystallography Open Database"}, "values": {"host_band_gap_eV": 2.91, "stable_charges": [0, -1], "further_charges_may_be_stable": true, "transition_levels": [{"charges": "0/-1", "above_valence_band_eV": 1.24, "below_conduction_band_eV": 1.67, "kind": "hole localised at the defect"}], "formation_energy_with_fermi_level_at_valence_band_top_eV": {"0": 2.36, "-1": 3.6}, "formation_energy_with_fermi_level_in_mid_gap_eV": 2.15, "growth_for_these_energies": {"favours_the_defect": "most", "chemical_potentials_from_elements_at_0_K_eV": {"N": -1.03, "Se": -0.83}, "in_equilibrium_with": ["elemental Cu", "N₂ gas at 1000 K and 1 bar", "solid Rb₃TaSe₄ (structure by analogy)", "solid TaN from the Materials Project"]}, "unpaired_electrons": {"0": 1, "-1": 0}, "capture_of_a_carrier": {"charge_before": 0, "captures": "electron", "zero_phonon_line_eV": 1.67, "relaxation_energy_eV": 0.32, "mean_phonon_energy_meV": 36, "huang_rhys_factor": null, "classical_barrier_to_nonradiative_capture_eV": 1.44, "emission_peak_if_radiative_eV": 1.35, "emission_width_at_300_K_eV": 0.32}}, "ground_state": {"method": "r²SCAN+rVV10", "program": "our DFT code", "energy_above_hull_meV_per_atom": 0, "magnetic_order": "none"}, "notes_on_the_results": {"notes": ["Aligned by the mean electrostatic potential, HSE06's valence-band top lies 0.42 eV below r²SCAN+rVV10's, and its conduction-band bottom 0.24 eV above r²SCAN+rVV10's, whose gap is 2.24 eV with the supercell's settings. These values leave out spin–orbit coupling, which narrows the ground state's gap by 0.04 eV. Unless it is said below, a deep level stays put while those edges move, so its depth changes by that edge's shift.", "At the level (0/−1) the hole is localised on a single Cu (one with 1 N and 3 Se neighbours). Its energy is taken from the orbital that it empties, in the distorted cell with that orbital filled, since r²SCAN would spread it out, and moves with the valence-band top from r²SCAN to HSE06. It isn't known whether the defect can turn positive, since no starting structure put a second hole into the first one's distortion.", "At a charge of −1, it has 1 Ta at 1.82 Å and 1 Cu at 2.01 Å, where Se had 1 Ta at 2.41 Å and 1 Cu at 2.44 Å, and lies 0.6 Å off the site. At a charge of 0 the defect has the localised hole. 51% of its orbital is on one Cu, with 19% on one Se and 11% on one N nearby. The Cu's bond to N, of 2.01 Å, shortens by 0.08 Å, and its 3 bonds to Se, of 2.46 to 2.60 Å, change by between −0.12 and +0.01 Å. Farther out, two Rb at 3.64 to 4.69 Å move most, by 0.23 to 0.31 Å outwards.", "At a charge of 0 the defect can capture an electron from the conduction-band bottom, which frees 1.67 eV. The atoms then move, by 4.4 amu^½ Å in mass-weighted distance, and give 0.32 eV to phonons, so the emission peaks at 1.35 eV. Of that relaxation, 0.12 eV is the correction for the cell's size, mostly for the ions' polarisation beyond it. The motion and its forces are only those within the cell. By the forces that set off that motion, the phonons' mean energy is 36 meV, and so the Huang–Rhys factor is 8.7. That makes the band 0.25 eV wide at half its height in the cold, and 0.32 eV at 300 K. The two states' parabolas cross 1.4 eV up, which is the classical barrier to capture without light. Any error in HSE06's gap passes into these energies. Stiff modes rule the phonons' mean energy, and far softer ones the atoms' motion, so that Huang–Rhys factor can't be trusted. In our tests in GaN, this method's emission peaks were 0.15 to 0.9 eV too low.", "At a charge of +1 at least one starting structure didn't settle, or rearranged the whole cell, and is left out.", "These further numbers aren't settled. A state at a charge of +1 isn't counted, since this method can't put a further, loosely held hole on the same footing as the trapped first one. If it is counted, then by r²SCAN+rVV10's own states, at +1, 0 and −1, without the trapped one, (+1/0) lies 0.21 eV above the valence-band top.", "Only the nearest neighbours are listed, so longer bonds may be left out. HSE06 often makes so wide a gap too narrow, by a few tenths of an eV or, in the widest, by over 2 eV, so levels may lie further from one edge or both than is given, and one just inside the true gap may be missed. The edges' error also passes into the formation energies of charged states, and of those with a shallow or localised carrier."]}, "run_times": {"this_property": ["Our DFT code, r²SCAN single point, 2 runs (16 atoms): 17 s (20 k-points) and 29 s (80 k-points) on 4 vCPUs (AMD EPYC).", "Our DFT code, r²SCAN single point with band energies, 2 runs (16 atoms, 20 k-points): 12 s (bands at 27 k-points) and 17 s (bands at 64 k-points) on 16 vCPUs (AMD EPYC).", "Our DFT code, HSE06 single point with band energies (16 atoms, 24 k-points, bands at 4 k-points): 3.4 min on 16 vCPUs (Intel Xeon).", "Our DFT code, r²SCAN single point with band energies (16 atoms, 75 k-points, bands at 4 k-points): 32 s on 4 vCPUs (Intel Xeon).", "Our DFT code, r²SCAN DFPT Γ-point phonons, permittivity and Born charges with their ground state (16 atoms, 40 k-points, further k-points of its own for the field's response): 76 s on 16 vCPUs (Intel Xeon).", "pydefect, finite-size charge corrections, 14 runs: 2 to 3 s each on 4 vCPUs, summing to 35 s.", "Its runs, timed or not, include those on the perfect crystal, and any on an element, but not those behind its hull of competing phases."]}}